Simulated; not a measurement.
{"formula": "Pd6Ag2BAs", "space_group": "R-3", "property": "electric field gradients and quadrupole couplings", "method": {"name": "r²SCAN", "program": "dft", "known_error": "In our tests on 74 crystals, 83 quadrupole couplings of various elements lay typically 10% from the measured ones, and within 25% four times in five, though small ones can be far off."}, "notes": ["The gradients are for atoms at rest. Vzz is the tensor's principal value of largest size. A coupling is the size of eQVzz/h, for the isotope's tabulated quadrupole moment Q (Stone, IAEA, INDC(NDS)-0833, 2021)."], "caution": "Some of these results are doubtful; see the notes after them.", "values": {"sites": {"Pd": {"Vzz_1e21_V_per_m2": null}, "Ag": {"Vzz_1e21_V_per_m2": -2.65, "asymmetry": 0.02}, "B": {"Vzz_1e21_V_per_m2": -0.09, "asymmetry": 0.0, "isotope": "11B", "quadrupole_coupling_size_MHz": 0.087, "highest_NQR_line_MHz": 0.043}, "As": {"Vzz_1e21_V_per_m2": 8.18, "asymmetry": 0.01, "Vzz_axis": "along c (towards a neighbouring Ag)", "isotope": "75As", "quadrupole_coupling_size_MHz": 61.5, "highest_NQR_line_MHz": 30.7}}}, "structure": {"cell": {"a": 6.564, "c": 12.569}, "sites": [["Pd", "18f", 0.0417, 0.2723, 0.0982], ["Ag", "6c", 0, 0, 0.2877], ["B", "3a", 0, 0, 0], ["As", "3b", 0, 0, 0.5]], "relaxed_in": "r²SCAN", "starting_structure": "a calculated one from the Alexandria database"}, "ground_state": {"method": "r²SCAN", "program": "dft", "energy_above_hull_meV_per_atom": 46, "magnetic_order": "none"}, "notes_on_the_results": {"notes": ["In 10²¹ V/m², Vzz comes out as +2.01 (asymmetry 0.69) at Pd. That isn't given as a value, since it's what is left of large parts that cancel, on which our codes have disagreed.", "By Löwdin's projections, As's p orbital along the axis of Vzz holds 1.19 electrons, and the two across it 1.22 each on average. These counts move charge from anions to cations, so they compare only between sites with like neighbours, and to about 0.03 electron. In our tests an imbalance of under 0.2 electron followed the gradient poorly.", "At Ag and B, a coarser mesh of k-points may change the gradient by up to a quarter, or by 0.04 × 10²¹ V/m² where it is small.", "The remaining notes are on the crystal's structure and ground state.", "The crystal's relaxation began in space group P-1 with 10 atoms in the primitive cell, and ended within 0.03 Å of the higher symmetry of space group R-3."]}, "run_times": {"this_property": ["r²SCAN single point with electric field gradients, 2 runs (10 atoms): 36 s (11×11×11 k-mesh) and 95 s (2,704 k-points) on 16 vCPUs (AMD EPYC).", "r²SCAN single point (10 atoms, 640 k-points): 47 s on 16 vCPUs (AMD EPYC).", "Together these used 47 vCPU-minutes."]}}